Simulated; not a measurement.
{"material": "amorphous Al₈₈Ti₁₂ oxide", "family": "optical oxide films and glasses", "design": {"base": "Al", "second": "Ti", "second_percent": 12, "third": null, "third_percent": 0, "fourth": null, "fourth_percent": 0}, "nominal_atomic_percent": {"Al": 34.38, "O": 60.94, "Ti": 4.69}, "method": "One cell of this glass, which learned potentials quenched from the melt and DFT then relaxed. One cell's values scatter about the glass's. Springs kept the hot anions from pairing. So fast a quench leaves more disorder than a real glass has, and the composition may really crystallise or unmix. VASP then calculated the cells in r²SCAN+rVV10 at one k-point, without spin. A cell counts as relaxed if no force is over 0.15 eV/Å. A learned potential proposes how the ions follow a strain or a field, and directions in which it slides are pinned. That can leave one cell's modulus a fifth too high. The moduli are Voigt's averages, an upper bound. Neighbours are counted within 1.32 times the cation's usual distance to its three nearest anions, and their means are over the cations. The mean bond length averages each kind of bond's median. The formation energy is from the elements' crystals and molecules, whose runs had their own cutoff and k-meshes, with no correction. The electrons' responses are plain r²SCAN's. The spectrum is of independent electrons on a finer mesh, with the empty bands raised by HSE06's shift. Tauc's line is fitted where α is 30,000 to 200,000 per cm, and no gap is given where it ends well below the cells' lowest transitions. The index is at 633 nm, from ε∞ in a finite field, with that spectrum's dispersion.", "check_against_measurements": {"summary": "Against measurements on dense films and bulk glasses of oxides and oxynitrides, this method's mean error, and its root-mean-square error in a change, were: density 1% low and 5% (45 cases); Young's modulus 18% low and 21% (29 cases); index 1% high and 3% (34 cases); dielectric constant κ 3% low and 37% (76 cases); Tauc gap 13% low and 23% (31 cases, and 1 with no value). Over amorphous materials of all sorts, they were 1% high and 2% for 50 bond lengths, and 1% high and 13% for 53 coordination numbers. No formation energy or thermal conductivity was compared.", "properties": {"density": {"bar": "met", "least_change_taken_as_resolved": "12%"}, "Young's modulus": {"bar": "missed, with an error in a change of 21% (23% among films), against a bar of 11% and 64% for predicting no change", "least_change_taken_as_resolved": "26%"}, "refractive index": {"bar": "missed, with an error in a change of 4.1% among films, against a bar of 3.5% and 19% for predicting no change", "least_change_taken_as_resolved": "7%"}, "dielectric constant κ": {"bar": "missed, with an error in a change of 37% (45% among films), against a bar of 15% and 90% for predicting no change", "least_change_taken_as_resolved": "57%"}, "Tauc gap": {"bar": "missed, with an error in a change of 23%, against a bar of 9% and 39% for predicting no change", "least_change_taken_as_resolved": "26%"}, "mean bond length": {"bar": "missed, with an error in a change of 2.7% among films, against a bar of 2% and 22% for predicting no change", "least_change_taken_as_resolved": "4%"}, "mean coordination number": {"bar": "missed, with an error in a change of 13% (15% among films), against a bar of 10% and 69% for predicting no change", "least_change_taken_as_resolved": "17%"}}}, "atoms_in_the_cell": {"Al": 34, "O": 59, "Ti": 4}, "density_g_per_cm3": 3.31, "youngs_modulus_gpa": 172.794, "mean_coordination": 4.684, "mean_bond_length_angstrom": 1.829, "formation_energy_ev_per_atom": -3.25, "static_dielectric_constant": 10.243, "refractive_index": 1.767, "tauc_gap_ev": 4.629, "bulk_modulus_gpa": 138.808, "shear_modulus_gpa": 66.843, "electronic_dielectric_constant": 3.054, "hse06_gap_between_levels_at_gamma_ev": 4.513, "failures": [], "structure_from_the_learned_potential": {"cubic_cell_side_angstrom": 10.094, "positions_angstrom": {"Al": [[3.959, 3.149, 0.257], [1.337, 5.253, 0.468], [6.862, 9.422, 4.424], [1.963, 7.697, 2.649], [8.912, 3.757, 9.797], [3.029, 1.999, 6.72], [7.53, 7.306, 6.06], [6.422, 2.473, 0.735], [6.226, 2.298, 3.951], [2.318, 0.203, 1.195], [0.078, 8.375, 7.89], [0.394, 3.898, 7.14], [3.631, 7.406, 0.049], [5.336, 9.821, 6.986], [2.145, 5.912, 7.912], [4.553, 4.244, 7.503], [9.784, 8.43, 4.792], [1.681, 2.715, 9.235], [7.615, 5.297, 7.885], [6.501, 8.003, 9.17], [7.417, 7.852, 2.264], [3.179, 0.699, 3.972], [8.731, 4.336, 4.887], [9.018, 1.149, 9.049], [1.563, 2.944, 2.522], [6.348, 5.432, 3.7], [2.657, 9.025, 7.434], [4.196, 0.255, 9.46], [4.448, 8.731, 2.431], [3.779, 4.204, 4.507], [6.195, 5.606, 0.629], [1.544, 5.694, 4.698], [4.369, 6.867, 5.875], [9.549, 5.545, 2.491]], "O": [[5.702, 9.483, 8.709], [2.381, 1.372, 2.524], [7.096, 7.025, 7.831], [2.225, 1.27, 5.325], [5.002, 1.724, 0.091], [9.194, 8.084, 6.434], [3.586, 7.319, 1.83], [6.27, 4.094, 7.643], [3.942, 3.379, 6.078], [3.536, 3.391, 8.661], [9.831, 3.036, 5.672], [7.954, 4.861, 3.332], [1.246, 8.9, 1.439], [5.394, 4.036, 0.803], [3.206, 8.787, 9.126], [5.295, 6.859, 9.835], [2.294, 3.591, 0.907], [8.861, 3.949, 7.963], [9.936, 0.131, 4.569], [1.282, 6.128, 2.037], [1.037, 9.856, 7.131], [6.541, 8.933, 6.035], [7.263, 3.197, 5.228], [8.83, 1.287, 7.281], [2.503, 1.213, 9.853], [6.08, 1.386, 6.88], [8.218, 5.576, 6.13], [9.427, 9.567, 9.164], [7.075, 2.218, 2.317], [7.712, 2.273, 9.673], [1.106, 4.508, 8.8], [9.996, 2.464, 2.749], [9.807, 4.576, 1.001], [6.083, 8.903, 2.936], [0.018, 5.153, 4.116], [1.45, 2.414, 7.442], [9.052, 7.18, 2.025], [7.499, 8.215, 0.483], [8.849, 9.955, 1.825], [3.14, 9.081, 3.545], [7.588, 5.102, 9.766], [1.103, 7.508, 4.263], [4.819, 1.233, 4.177], [1.395, 5.159, 6.409], [10.014, 7.227, 9.384], [3.367, 5.965, 4.703], [5.309, 3.985, 3.713], [2.606, 6.119, 9.662], [4.041, 9.76, 1.109], [5.959, 6.492, 5.127], [2.264, 3.919, 3.772], [3.934, 5.87, 7.318], [6.312, 6.396, 2.21], [3.738, 0.601, 7.558], [4.049, 8.531, 6.387], [7.471, 0.915, 4.311], [1.645, 7.539, 7.445], [8.094, 8.094, 4.165], [0.035, 2.311, 9.745]], "Ti": [[0.32, 1.159, 6.027], [9.557, 8.353, 0.593], [8.755, 1.191, 2.925], [7.345, 2.537, 6.94]]}}, "structure_relaxed_by_dft": {"cubic_cell_side_angstrom": 10.098, "positions_angstrom": {"Al": [[3.949, 3.112, 0.259], [1.352, 5.252, 0.473], [6.879, 9.405, 4.428], [1.963, 7.707, 2.646], [8.925, 3.759, 9.804], [3.029, 1.997, 6.721], [7.541, 7.3, 6.07], [6.43, 2.474, 0.731], [6.222, 2.3, 3.953], [2.318, 0.206, 1.188], [0.078, 8.385, 7.899], [0.395, 3.908, 7.144], [3.636, 7.409, 0.048], [5.34, 9.816, 6.983], [2.144, 5.919, 7.915], [4.556, 4.242, 7.514], [9.792, 8.439, 4.802], [1.686, 2.726, 9.233], [7.62, 5.288, 7.89], [6.513, 8.002, 9.175], [7.411, 7.835, 2.265], [3.16, 0.717, 3.968], [8.742, 4.342, 4.885], [9.024, 1.148, 9.061], [1.552, 2.951, 2.519], [6.352, 5.435, 3.702], [2.659, 9.031, 7.445], [4.212, 0.25, 9.463], [4.445, 8.753, 2.443], [3.779, 4.197, 4.51], [6.181, 5.589, 0.627], [1.548, 5.702, 4.701], [4.373, 6.867, 5.874], [9.566, 5.551, 2.494]], "O": [[5.706, 9.476, 8.707], [2.352, 1.372, 2.519], [7.109, 7.017, 7.842], [2.21, 1.274, 5.329], [5.031, 1.716, 0.055], [9.2, 8.089, 6.44], [3.588, 7.343, 1.826], [6.278, 4.086, 7.631], [3.936, 3.382, 6.089], [3.531, 3.392, 8.67], [9.833, 3.038, 5.677], [7.962, 4.873, 3.335], [1.248, 8.904, 1.428], [5.38, 4.021, 0.801], [3.205, 8.801, 9.141], [5.301, 6.86, 9.84], [2.289, 3.597, 0.909], [8.872, 3.947, 7.972], [9.926, 0.134, 4.587], [1.288, 6.136, 2.037], [1.041, 9.87, 7.148], [6.554, 8.925, 6.043], [7.278, 3.188, 5.216], [8.84, 1.295, 7.293], [2.531, 1.241, 9.865], [6.095, 1.37, 6.857], [8.226, 5.571, 6.137], [9.425, 9.568, 9.165], [7.072, 2.226, 2.32], [7.729, 2.271, 9.687], [1.11, 4.513, 8.803], [9.986, 2.481, 2.759], [9.819, 4.583, 1.0], [6.085, 8.89, 2.946], [0.028, 5.151, 4.114], [1.448, 2.419, 7.441], [9.051, 7.179, 2.023], [7.501, 8.23, 0.49], [8.87, 9.97, 1.829], [3.121, 9.101, 3.544], [7.583, 5.092, 9.773], [1.1, 7.514, 4.261], [4.792, 1.269, 4.166], [1.391, 5.172, 6.413], [10.003, 7.234, 9.384], [3.366, 5.965, 4.708], [5.318, 3.991, 3.73], [2.6, 6.133, 9.664], [4.048, 9.788, 1.119], [5.969, 6.493, 5.133], [2.266, 3.908, 3.774], [3.938, 5.871, 7.321], [6.31, 6.387, 2.204], [3.743, 0.6, 7.556], [4.051, 8.529, 6.395], [7.458, 0.905, 4.306], [1.644, 7.55, 7.46], [8.108, 8.086, 4.166], [0.045, 2.311, 9.74]], "Ti": [[0.32, 1.171, 6.039], [9.554, 8.354, 0.596], [8.752, 1.202, 2.931], [7.354, 2.534, 6.927]]}}, "run_times": ["melt and quench on the learned potential PET-MAD-S 1.6, 4 runs (100 atoms): 3,130 to 3,321 s each on 4 vCPUs (Intel Xeon).", "r²SCAN+rVV10 relaxation in VASP, 6 runs (97 to 100 atoms): 308 to 1,126 s each on 16 vCPUs (AMD EPYC).", "r²SCAN response to a field in VASP, 4 runs (97 to 100 atoms): 614 to 1,057 s each on 16 vCPUs (AMD EPYC, Intel Xeon).", "r²SCAN+rVV10 force constants in VASP, 4 runs (97 to 100 atoms): 489 to 650 s each on 16 vCPUs (AMD EPYC, Intel Xeon).", "r²SCAN+rVV10 elastic constants in VASP, 6 runs (97 to 100 atoms): 659 to 1,119 s each on 16 vCPUs (AMD EPYC, Intel Xeon).", "HSE06 levels in VASP, 4 runs (97 to 100 atoms): 71 to 108 s each on 16 vCPUs (AMD EPYC, Intel Xeon).", "r²SCAN optical spectrum in VASP, 4 runs (97 to 100 atoms): 251 to 524 s each on 16 vCPUs (AMD EPYC, Intel Xeon).", "melt and quench on the learned potential PET-MAD-S 1.6 (with VASP's single points, to correct its pressure), 2 runs (97 atoms): 5,460 to 5,465 s each on 4 vCPUs (AMD EPYC)."]}